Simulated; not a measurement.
{"formula": "MoBr3", "space_group": "Pmmn", "property": "relaxed structure and ground state", "method": {"name": "B3LYP", "program": "dft", "in_general": "The crystal is relaxed with density functional theory in a plane-wave PAW code, using B3LYP, a hybrid functional that was fitted to molecules, with a fifth of exact exchange, with spin. DFT starts from a learned potential's guess (PET-MAD or PET-OMat) where that lies near the starting structure, and from the starting structure too where the guess goes far. A few collinear magnetic orders are tried wherever a moment survives, and the relaxation keeps the starting symmetry unless such an order lowers it. All this is at 0 K, for perfectly ordered crystals, without zero-point energy, spin–orbit coupling, a Hubbard U or long-range dispersion forces. Here r²SCAN relaxes each crystal first and searches its magnetic orders. B3LYP then relaxes it again on a coarser k-mesh, and its energy is corrected to the usual mesh by the change that r²SCAN shows between the two. In HSE06, where we tested it, that leaves an error of about 2 meV per atom in an insulator, and up to 20 in a metal. Where both functionals give a crystal no moments and a gap of over 0.15 eV, and r²SCAN shows that the coarser mesh displaces its structure, that is corrected in the same way."}, "caution": "Some of these results are doubtful; see the notes after them.", "structure": {"origin_choice": 2, "cell": {"a": 6.397, "b": 19.66, "c": 11.29}, "sites": [["Mo", "4f", 0, 0.25, 0.2262], ["Br", "2a", 0.25, 0.25, 1.0417], ["Br", "2b", 0.25, 0.75, 0.5894], ["Br", "4e", 0.25, 0.1583, 0.3184], ["Br", "4e", 0.25, 0.6583, 0.866]], "relaxed_in": "B3LYP", "starting_structure": "a measured one from the Crystallography Open Database", "before_relaxation": {"space_group": "Pmmn", "origin_choice": 2, "cell": {"a": 6.077, "b": 11.442, "c": 6.605}, "sites": [["Mo", "4f", 0.0135, 0.25, 0.2461], ["Br", "2a", 0.25, 0.25, 0.9273], ["Br", "2b", 0.25, 0.75, 0.4427], ["Br", "4e", 0.25, 0.0896, 0.4069], ["Br", "4e", 0.25, 0.5955, 0.9082]]}}, "values": {"volume_Å3_per_atom": 88.74, "density_g_per_cm3": 1.57, "formation_energy_eV_per_atom": -0.859, "band_gap_eV": 3.25, "least_direct_gap_eV": 3.25, "magnetic_order": "antiferromagnetic", "net_spin_moment_μB_per_formula_unit": 0.0, "largest_atomic_spin_moment_μB": 2.09}, "measured": ["The calculation began from the structure of COD 4000455 (Merlino et al., Chemistry of Materials, 2004, doi:10.1021/cm049235q)."], "notes_on_the_results": {"notes": ["Relaxed MoBr₃: space group Pmmn, 16 atoms in the primitive cell, 88.74 Å³ per atom, 1.57 g/cm³", "Neighbours: Mo has 6 Br at 2.63 Å and 2 Mo at 3.20 Å [MoBr₆ octahedron, angles 87 to 93°]. Br1 has 2 Mo at 2.63 Å (75° apart). Br2 has 2 Mo at 2.63 Å (75° apart). Br3 has 2 Mo at 2.63 Å (75° apart). Br4 has 2 Mo at 2.63 Å (75° apart).", "The strongest bonds, judged by their lengths, form chains, and the shortest contact between those is Br–Br at 7.62 Å.", "DFT ends in this structure both from the starting structure and from a learned potential's guess. Those two relaxations were in r²SCAN, from whose result B3LYP went on.", "Formation energy: −0.859 eV per atom, from bcc Mo (space group Im-3m) and solid Br₂ (space group Cmce).", "Magnetism: antiferromagnetic, with no net moment. Spins are opposed in all of the Mo–Mo pairs at 3.20 Å. The spins form alternating (110) layers, 3.0 Å apart. The moments within atomic spheres, whose radii are about 0.4 of each atom's shortest bond and so grow with it, are Mo ±2.09 μB. r²SCAN searched the magnetic orders from 24 collinear starts, and its best with opposed spins was then relaxed in B3LYP, as were parallel spins. In B3LYP it lies 150 meV per Mo below them. Their moments differ in size, with 1.48 μB on an atom of Mo for parallel spins and 2.09 for opposed, so they may differ in their spin state too. So that difference isn't given as the energy between orders.", "r²SCAN had relaxed the crystal to 31.34 Å³ per atom.", "Band gap (B3LYP): 3.25 eV, direct, at the zone-boundary point k = (0.5, 0.5, 0.5). On this structure r²SCAN's gap is 2.32 eV, and direct, at the zone-boundary point k = (0.5, 0.5, 0). Here k is in the reciprocal axes of the conventional cell."], "on_the_method": {"caveats": ["Its layers, chains or molecules are all but unbound in this functional, so its volume probably depends on where the relaxation stopped."]}}, "run_times": {"this_calculation": ["r²SCAN single point, 21 runs (16 atoms): from 8 s (30 k-points, light settings) to 28 s (6 k-points, spin-polarised) on 4 vCPUs (AMD EPYC), summing to 6.1 min.", "r²SCAN single point, 35 runs (spin-polarised): from 6 s (32 atoms, 15 k-points, light settings) to 27 s (32 atoms, 12 k-points, light settings) on 16 vCPUs, summing to 7.7 min.", "r²SCAN relaxation, 21 runs: from 8 s (16 atoms, 80 k-points, 2 steps) to 3.1 min (32 atoms, 40 k-points, spin-polarised, 2 steps) on 16 vCPUs, summing to 14 min.", "r²SCAN single point (16 atoms, 24 k-points, spin-polarised, light settings): 51 s on 4 vCPUs (AMD EPYC).", "B3LYP single point, 2 runs (16 atoms, 18 k-points, spin-polarised): 52 to 82 s each on 16 vCPUs (Intel Xeon).", "PBEsol+U single point, 6 runs (16 atoms, 8 k-points, spin-polarised): 7 to 17 s each on 4 vCPUs (AMD EPYC), summing to 76 s.", "B3LYP single point, 2 runs (16 atoms, 18 k-points, spin-polarised): 3.6 to 4.7 min each on 16 vCPUs.", "PBEsol+U single point (16 atoms, 8 k-points, spin-polarised): 7 s on 4 vCPUs (AMD EPYC).", "PBEsol+U search for the lowest filling of the orbitals (16 atoms, 8 k-points, spin-polarised, light settings): 2.1 min on 4 vCPUs (AMD EPYC).", "B3LYP relaxation, 4 runs (16 atoms, spin-polarised): from 4.2 min (6 k-points, 8 steps) to 18 min (18 k-points, 21 steps) on 16 vCPUs, summing to 44 min.", "r²SCAN single point with band energies, 2 runs (16 atoms, 30 k-points, spin-polarised): 47 s (bands at 27 k-points) and 60 s (bands at 28 k-points) on 16 vCPUs (AMD EPYC).", "B3LYP single point with band energies (16 atoms, 4 k-points, bands at 2 k-points, spin-polarised): 56 s on 32 vCPUs (Intel Xeon).", "Together these used 22 vCPU-hours."]}}